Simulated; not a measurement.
{"formula": "Sc3HfTi2N6", "space_group": "C2/m", "property": "relaxed structure and formation energy", "method": {"name": "r²SCAN", "program": "dft", "known_error": "On compounds other than oxides and halides in our tests, it missed measured formation enthalpies by 0.06 eV per atom and volumes by 1.6% on average. Its competing phases and elements may have used any of our builds. Put on one zero, their energies agreed within 0.13 meV per atom in nine of ten, but about one magnetic run in fifty ended in another state."}, "notes": ["A learned potential took the relaxation's first steps, and DFT finished it. No distortion of lower symmetry was looked for, except any that an order of spins or orbitals brings, so the crystal may be unstable against one.", "The values with spin–orbit coupling rest on a further run, with no atom moved. All the others leave it out.", "The hull is built from a list of measured and predicted phases of these elements, in the same method. Most of those were relaxed by a learned potential and then loosely by DFT, which in a few left the potential's cell as it was.", "In our tests the cohesive energies of 22 transition metals missed by 0.4 eV per atom on average, and a compound carries its elements' errors in proportion.", "The states at the Fermi level are averaged over about 0.1 eV.", "A label such as Sc1 counts that element's sites, in the structure's order.", "The formation energy is relative to hcp Sc (ferromagnetic in r²SCAN, unlike the real metal; the moments lower that metal by about 40 meV per Sc atom), hcp Hf, ω-Ti (lower in r²SCAN than its usual form) and N₂ molecules.", "Our list of phases has no other structure of this formula, so none was compared."], "values": {"formation_energy_eV_per_atom": -2.074, "energy_above_hull_meV_per_atom": 28, "cohesive_energy_eV_per_atom": 6.79, "band_gap_eV": 0.0, "states_at_fermi_level_per_eV_per_atom": 0.31, "unenhanced_sommerfeld_coefficient_mJ_per_K2_per_mol_of_atoms": 0.73, "density_g_per_cm3": 6.36, "volume_Å3_per_atom": 10.72, "magnetic_order": "none", "formation_energy_with_spin_orbit_eV_per_atom": -2.074, "band_gap_with_spin_orbit_eV": 0.0, "states_at_fermi_level_with_spin_orbit_per_eV_per_atom": 0.31, "dimensions_of_bonding": 3, "is_polar": false, "nearest_neighbours_Å": {"Ti–N": 2.16, "Hf–N": 2.19, "Sc–N": 2.21}, "neighbours": {"Sc1": "6 N (2 at 2.22 and 4 at 2.24 Å), 6 Sc (2 at 3.10 and 4 at 3.12 Å), 4 Ti at 3.12 Å and 2 Hf at 3.13 Å [ScN₆ octahedron]", "Sc2": "6 N (2 at 2.21, 2 at 2.24 and 2 at 2.25 Å), 6 Sc (3 at 3.10, 2 at 3.12 and 1 at 3.13 Å), 4 Ti (2 at 3.12 and 2 at 3.13 Å) and 2 Hf at 3.13 Å [ScN₆ octahedron]", "Hf": "6 N (2 at 2.19 and 4 at 2.20 Å), 6 Ti (4 at 3.11 and 2 at 3.12 Å) and 6 Sc at 3.13 Å [HfN₆ octahedron]", "Ti": "6 N (2 at 2.16 and 4 at 2.17 Å), 3 Ti (1 at 3.10 and 2 at 3.12 Å), 3 Hf (2 at 3.11 and 1 at 3.12 Å) and 6 Sc (4 at 3.12 and 2 at 3.13 Å) [TiN₆ octahedron]", "N1": "2 Ti at 2.16 Å, 1 Hf at 2.19 Å and 3 Sc (1 at 2.22 and 2 at 2.25 Å)", "N2": "2 Ti at 2.17 Å, 1 Hf at 2.20 Å and 3 Sc (1 at 2.21 and 2 at 2.24 Å)"}, "lowest_mixture_of_other_formulas": [{"formula": "Sc3HfN4", "space_group": "Cmmm", "share_of_atoms": 0.667, "formation_energy_eV_per_atom": -2.183, "structure_is_from": "Alexandria"}, {"formula": "TiN", "space_group": "Fm-3m", "share_of_atoms": 0.333, "formation_energy_eV_per_atom": -1.943, "structure_is_from": "the Materials Project"}], "energy_above_that_mixture_meV_per_atom": 28}, "structure": {"cell": {"a": 5.391, "b": 9.332, "c": 5.421, "beta": 109.35}, "sites": [["Sc", "2a", 0, 0, 0], ["Sc", "4g", 0, 0.3321, 0], ["Hf", "2d", 0, 0.5, 0.5], ["Ti", "4h", 0, 0.1659, 0.5], ["N", "4i", 0.2421, 0, 0.7396], ["N", "8j", 0.249, 0.3313, 0.7405]], "relaxed_in": "r²SCAN", "before_relaxation": {"source": "a calculated one from the Alexandria database", "space_group": "C2/m", "cell": {"a": 5.421, "b": 9.364, "c": 5.445, "beta": 109.4}, "sites": [["Sc", "2a", 0, 0, 0], ["Sc", "4g", 0, 0.332, 0], ["Hf", "2d", 0, 0.5, 0.5], ["Ti", "4h", 0, 0.1656, 0.5], ["N", "4i", 0.2426, 0, 0.7393], ["N", "8j", 0.2485, 0.3315, 0.7406]]}}, "notes_on_the_results": {"notes": ["Through its 6 N, each Sc shares edges with 6 Sc, 2 Hf and 4 Ti, and corners with 2 Hf and 4 Ti. Through its 6 N, Hf shares edges with 6 Sc and 6 Ti, and corners with 6 Sc. Through its 6 N, Ti shares edges with 6 Sc, 3 Hf and 3 Ti, and corners with 6 Sc.", "No lower state came from starting with parallel or opposed spins."]}, "run_times": {"relaxation_and_ground_state": ["The learned potential PET-MAD, first guess at the structure, which DFT may not use (12 atoms): 16 s on 4 vCPUs (AMD EPYC).", "r²SCAN single point, 4 runs (12 atoms): from 14 s (294 k-points, light settings) to 18 s (84 k-points, spin-polarised) on 4 vCPUs (AMD EPYC), summing to 65 s.", "r²SCAN single point, 9 runs: from 6 s (12 atoms, 294 k-points, spin-polarised, light settings) to 20 s (24 atoms, 144 k-points, spin-polarised, light settings) on 16 vCPUs (AMD EPYC), summing to 2.0 min.", "r²SCAN relaxation, 2 runs (12 atoms): 11 s (288 k-points, 5 steps) and 18 s (9×9×9 k-mesh, 4 steps) on 16 vCPUs (AMD EPYC).", "r²SCAN single point with band energies (12 atoms, 360 k-points, bands at 476 k-points): 18 s on 16 vCPUs (AMD EPYC).", "r²SCAN single point with density of states (12 atoms, 180 k-points, 1,440-point k-mesh for the density of states): 12 s on 16 vCPUs (AMD EPYC).", "r²SCAN+SOC single point with density of states (12 atoms, 180 k-points, 1,440-point k-mesh for the density of states): 40 s on 16 vCPUs (AMD EPYC).", "Together these used 64 vCPU-minutes."]}}